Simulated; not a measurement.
{"material": "amorphous Hf₄₆Ti₂₉Al₁₄Si₁₁ oxide", "family": "amorphous high-κ oxides", "design": {"base": "Hf", "second": "Al", "second_percent": 14, "third": "Si", "third_percent": 11, "fourth": "Ti", "fourth_percent": 29, "nitrogen": 0}, "nominal_atomic_percent": {"Al": 4.78, "Hf": 15.7, "O": 65.87, "Si": 3.75, "Ti": 9.9}, "method": "One cell of this glass, which learned potentials quenched from the melt and DFT then relaxed. One cell's values scatter about the glass's. Springs kept the hot anions from pairing. So fast a quench leaves more disorder than a real glass has, and the composition may really crystallise or unmix. VASP then calculated the cells in r²SCAN+rVV10 at one k-point, without spin. A cell counts as relaxed if no force is over 0.15 eV/Å. A learned potential proposes how the ions follow a strain or a field, and directions in which it slides are pinned. That can leave one cell's modulus a fifth too high. The moduli are Voigt's averages, an upper bound. Neighbours are counted within 1.32 times the cation's usual distance to its three nearest anions, and their means are over the cations. The mean bond length averages each kind of bond's median. The formation energy is from the elements' crystals and molecules, whose runs had their own cutoff and k-meshes, with no correction. The electrons' responses are plain r²SCAN's. The spectrum is of independent electrons on a finer mesh, with the empty bands raised by HSE06's shift. Tauc's line is fitted where α is 30,000 to 200,000 per cm, and no gap is given where it ends well below the cells' lowest transitions. The index is at 633 nm, from ε∞ in a finite field, with that spectrum's dispersion.", "check_against_measurements": {"summary": "Against measurements on dense films and bulk glasses of oxides and oxynitrides, this method's mean error, and its root-mean-square error in a change, were: density 1% low and 5% (45 cases); Young's modulus 18% low and 21% (29 cases); index 1% high and 3% (34 cases); dielectric constant κ 3% low and 37% (76 cases); Tauc gap 13% low and 23% (31 cases, and 1 with no value). Over amorphous materials of all sorts, they were 1% high and 2% for 50 bond lengths, and 1% high and 13% for 53 coordination numbers. No formation energy or thermal conductivity was compared.", "properties": {"density": {"bar": "met", "least_change_taken_as_resolved": "12%"}, "Young's modulus": {"bar": "missed, with an error in a change of 21% (23% among films), against a bar of 11% and 64% for predicting no change", "least_change_taken_as_resolved": "26%"}, "refractive index": {"bar": "missed, with an error in a change of 4.1% among films, against a bar of 3.5% and 19% for predicting no change", "least_change_taken_as_resolved": "7%"}, "dielectric constant κ": {"bar": "missed, with an error in a change of 37% (45% among films), against a bar of 15% and 90% for predicting no change", "least_change_taken_as_resolved": "57%"}, "Tauc gap": {"bar": "missed, with an error in a change of 23%, against a bar of 9% and 39% for predicting no change", "least_change_taken_as_resolved": "26%"}, "mean bond length": {"bar": "missed, with an error in a change of 2.7% among films, against a bar of 2% and 22% for predicting no change", "least_change_taken_as_resolved": "4%"}, "mean coordination number": {"bar": "missed, with an error in a change of 13% (15% among films), against a bar of 10% and 69% for predicting no change", "least_change_taken_as_resolved": "17%"}}}, "atoms_in_the_cell": {"Al": 4, "Hf": 16, "O": 66, "Si": 4, "Ti": 10}, "density_g_per_cm3": 6.58, "youngs_modulus_gpa": 159.492, "mean_coordination": 5.912, "mean_bond_length_angstrom": 2.004, "formation_energy_ev_per_atom": -3.453, "static_dielectric_constant": 17.411, "refractive_index": 2.1, "tauc_gap_ev": 4.349, "bulk_modulus_gpa": 137.959, "shear_modulus_gpa": 60.999, "electronic_dielectric_constant": 4.246, "hse06_gap_between_levels_at_gamma_ev": 4.373, "failures": [], "structure_from_the_learned_potential": {"cubic_cell_side_angstrom": 10.534, "positions_angstrom": {"Al": [[7.117, 9.388, 1.428], [8.098, 7.274, 3.872], [7.178, 4.192, 4.276], [1.927, 0.361, 9.196]], "Hf": [[1.077, 5.198, 7.754], [7.155, 7.348, 9.293], [4.658, 0.1, 6.639], [5.93, 1.487, 3.703], [5.368, 3.484, 0.785], [9.877, 2.244, 5.68], [8.18, 10.004, 5.057], [1.318, 4.794, 2.131], [8.906, 4.189, 10.099], [9.722, 10.212, 7.92], [5.265, 8.879, 3.636], [5.647, 7.093, 6.284], [4.688, 9.469, 9.762], [3.485, 0.311, 2.014], [10.233, 7.92, 0.003], [7.581, 4.58, 7.22]], "O": [[9.092, 8.749, 3.448], [0.398, 9.749, 9.631], [2.297, 3.628, 0.698], [3.114, 0.086, 0.068], [10.0, 4.182, 1.484], [9.711, 0.841, 2.088], [0.466, 3.325, 6.909], [8.423, 3.607, 5.485], [9.497, 5.307, 7.38], [2.573, 5.977, 8.84], [8.417, 3.062, 8.467], [5.723, 3.12, 4.745], [0.933, 8.894, 1.554], [4.89, 6.93, 4.132], [0.796, 5.733, 3.806], [8.882, 9.401, 0.823], [5.263, 7.796, 8.406], [0.789, 1.505, 10.435], [4.722, 1.979, 2.042], [1.499, 1.75, 5.283], [6.985, 8.22, 4.948], [6.427, 5.26, 5.583], [1.022, 6.513, 0.91], [6.644, 9.063, 10.239], [6.125, 3.083, 7.412], [9.355, 8.94, 6.412], [3.509, 7.868, 10.482], [8.512, 0.552, 9.244], [0.167, 6.878, 8.796], [5.829, 6.531, 0.218], [0.428, 4.025, 9.455], [7.26, 4.251, 0.906], [3.081, 6.047, 2.391], [6.147, 2.086, 10.094], [0.943, 8.367, 4.274], [6.859, 7.844, 2.399], [8.547, 6.65, 0.458], [8.879, 8.358, 8.792], [6.414, 0.454, 5.477], [4.635, 8.818, 5.754], [3.897, 1.967, 6.366], [7.062, 10.328, 3.113], [9.339, 6.796, 5.101], [4.852, 5.543, 7.415], [10.445, 2.77, 3.675], [4.359, 0.216, 3.959], [8.811, 2.285, 0.396], [7.483, 5.298, 9.118], [3.355, 10.128, 8.182], [3.387, 8.774, 2.653], [3.821, 4.799, 4.78], [2.337, 3.324, 3.185], [5.878, 0.173, 8.204], [7.582, 2.721, 3.12], [9.914, 0.366, 4.533], [4.49, 4.459, 9.919], [7.479, 6.926, 7.236], [2.769, 4.083, 6.98], [7.775, 5.614, 3.282], [5.265, 9.86, 1.46], [8.671, 0.921, 6.642], [0.905, 0.719, 7.633], [1.679, 0.718, 2.921], [2.482, 2.235, 8.913], [5.364, 4.86, 2.476], [0.916, 6.729, 6.361]], "Si": [[4.264, 5.59, 3.449], [1.511, 2.93, 10.055], [1.461, 2.13, 3.719], [0.419, 6.899, 4.811]], "Ti": [[2.474, 7.68, 1.451], [9.658, 0.535, 0.247], [9.165, 2.606, 2.202], [7.02, 6.049, 1.498], [6.964, 1.762, 8.571], [9.507, 7.173, 7.254], [4.614, 3.924, 6.219], [4.243, 6.101, 9.221], [2.136, 2.339, 6.999], [0.133, 9.64, 3.239]]}}, "structure_relaxed_by_dft": {"cubic_cell_side_angstrom": 10.518, "positions_angstrom": {"Al": [[7.098, 9.382, 1.425], [8.09, 7.258, 3.873], [7.167, 4.181, 4.271], [1.913, 0.352, 9.174]], "Hf": [[1.076, 5.192, 7.733], [7.137, 7.338, 9.272], [4.636, 0.094, 6.614], [5.914, 1.488, 3.702], [5.374, 3.476, 0.786], [9.858, 2.224, 5.697], [8.155, 9.984, 5.048], [1.319, 4.794, 2.116], [8.902, 4.171, 10.083], [9.697, 10.188, 7.917], [5.24, 8.865, 3.627], [5.633, 7.082, 6.266], [4.677, 9.47, 9.737], [3.478, 0.319, 2.005], [10.211, 7.905, 0.003], [7.568, 4.576, 7.204]], "O": [[9.08, 8.729, 3.437], [0.403, 9.727, 9.613], [2.308, 3.621, 0.698], [3.1, 0.089, 0.059], [9.993, 4.17, 1.478], [9.709, 0.849, 2.097], [0.481, 3.334, 6.885], [8.402, 3.58, 5.484], [9.49, 5.294, 7.335], [2.566, 5.965, 8.838], [8.414, 3.053, 8.44], [5.704, 3.123, 4.74], [0.926, 8.882, 1.555], [4.886, 6.917, 4.119], [0.806, 5.744, 3.789], [8.865, 9.393, 0.829], [5.253, 7.787, 8.388], [0.782, 1.499, 10.418], [4.729, 1.969, 2.028], [1.497, 1.73, 5.282], [6.975, 8.202, 4.945], [6.433, 5.261, 5.564], [1.017, 6.504, 0.899], [6.628, 9.045, 10.224], [6.11, 3.074, 7.394], [9.325, 8.923, 6.402], [3.519, 7.86, 10.477], [8.492, 0.555, 9.239], [0.151, 6.85, 8.776], [5.827, 6.502, 0.208], [0.431, 4.011, 9.434], [7.265, 4.25, 0.907], [3.081, 6.036, 2.379], [6.162, 2.085, 10.071], [0.952, 8.38, 4.276], [6.844, 7.835, 2.4], [8.537, 6.659, 0.472], [8.868, 8.347, 8.791], [6.389, 0.453, 5.471], [4.629, 8.801, 5.737], [3.889, 1.963, 6.346], [7.048, 10.323, 3.105], [9.337, 6.79, 5.096], [4.872, 5.522, 7.412], [10.42, 2.764, 3.69], [4.335, 0.224, 3.953], [8.795, 2.279, 0.41], [7.51, 5.298, 9.106], [3.325, 10.103, 8.154], [3.378, 8.76, 2.649], [3.812, 4.798, 4.787], [2.331, 3.326, 3.187], [5.854, 0.167, 8.187], [7.555, 2.721, 3.116], [9.887, 0.369, 4.532], [4.489, 4.437, 9.898], [7.469, 6.913, 7.223], [2.779, 4.075, 6.994], [7.768, 5.602, 3.279], [5.247, 9.852, 1.456], [8.63, 0.907, 6.647], [0.873, 0.74, 7.621], [1.67, 0.718, 2.914], [2.485, 2.22, 8.9], [5.356, 4.846, 2.469], [0.936, 6.729, 6.354]], "Si": [[4.256, 5.576, 3.446], [1.516, 2.921, 10.04], [1.457, 2.128, 3.721], [0.435, 6.906, 4.805]], "Ti": [[2.475, 7.67, 1.447], [9.64, 0.539, 0.261], [9.151, 2.615, 2.212], [7.018, 6.048, 1.498], [6.966, 1.751, 8.54], [9.484, 7.156, 7.238], [4.607, 3.903, 6.217], [4.238, 6.079, 9.204], [2.134, 2.334, 6.987], [0.128, 9.637, 3.225]]}}, "run_times": ["melt and quench on the learned potential PET-MAD-S 1.6 (with VASP's single points, to correct its pressure), 6 runs (100 to 102 atoms): 6,930 to 21,890 s each on 4 vCPUs (AMD EPYC).", "r²SCAN+rVV10 relaxation in VASP, 6 runs (100 to 102 atoms): 427 to 6,207 s each on 16 vCPUs (AMD EPYC, Intel Xeon).", "r²SCAN response to a field in VASP, 4 runs (100 to 102 atoms): 892 to 2,267 s each on 16 vCPUs (AMD EPYC, Intel Xeon).", "r²SCAN+rVV10 force constants in VASP, 4 runs (100 to 102 atoms): 647 to 1,504 s each on 16 vCPUs (AMD EPYC, Intel Xeon).", "r²SCAN+rVV10 elastic constants in VASP, 6 runs (100 to 102 atoms): 1,078 to 1,934 s each on 16 vCPUs (AMD EPYC, Intel Xeon).", "HSE06 levels in VASP, 4 runs (100 to 102 atoms): 191 to 322 s each on 16 vCPUs (AMD EPYC, Intel Xeon).", "r²SCAN optical spectrum in VASP, 4 runs (100 to 102 atoms): 603 to 1,036 s each on 16 vCPUs (AMD EPYC, Intel Xeon)."]}